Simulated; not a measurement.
{"formula": "CaF2", "space_group": "Fm-3m", "property": "a dopant's or impurity's charge states, levels and formation energy", "of": {"defect": "Br on F's site"}, "series": ["Guests on F's site in CaF2 (Fm-3m)", "Br on F's site in different crystals"], "results": {"r²SCAN": {"method": {"name": "r²SCAN supercell at one k-point, searched from several starting structures in PBEsol, corrected for its size, and set against HSE06's band edges, with the energies of the states that are stable or nearly so from a larger supercell of 117 atoms", "program": "VASP 6.6.1 for the supercells and the alignment of the band edges, and our DFT code for the host's permittivities, gap in HSE06 and competing phases, with our own scripts for the search, the relaxations and the size correction", "known_error": "As it's run here, against 16 measured levels of s and p elements on a site (12 in Si or Ge), this method was 0.09 eV off on average, or 7% of the gap (34% at worst), where guessing mid-gap is 31% off. That passed our mark. It gave no value for 2 more. The tests of the method as it's run here weren't blind: the calculation, and our rules for which values count, were refined after results on those cases had been seen, though nothing was fitted to them. Formation energies were checked only for 8 interstitial 3d metals in Si, and were 0.43 eV (16%) from measured ones on average, and mostly too low.", "formation_energies": "They are VASP's, all lowered by 0.18 eV, which is our DFT code's difference from it on single points at a charge of 0, each with its own elements. That is because VASP's PAW files here are lighter. At a charge of +4 the shifted energy still lies about 0.26 eV above our DFT code's."}, "values": {"host_band_gap_in_HSE06_eV": 9.44, "stable_charges": [2, 1, 0, -1], "further_charges_may_be_stable": true, "transition_levels": [{"charges": "+2/+1", "above_valence_band_eV": 2.05, "below_conduction_band_eV": 7.4}, {"charges": "+1/0", "above_valence_band_eV": 2.21, "below_conduction_band_eV": 7.24}, {"charges": "0/-1", "above_valence_band_eV": 9.39, "below_conduction_band_eV": 0.06}], "formation_energy_with_fermi_level_at_valence_band_top_eV": {"+2": -1.81, "+1": 0.24, "0": 2.44, "-1": 11.83, "-2": 21.61}, "formation_energy_with_fermi_level_in_mid_gap_eV": 2.44, "growth_for_these_energies": {"favours_the_defect": "most", "chemical_potentials_from_elements_at_0_K_eV": {"Br": -3.53, "F": -6.36}, "in_equilibrium_with": ["solid CaBrF (structure by analogy)"]}, "unpaired_electrons": {"+2": 0, "+1": 1, "0": 0, "-1": 1}, "capture_of_a_carrier": {"charge_before": 1, "captures": "electron", "zero_phonon_line_eV": 7.24, "relaxation_energy_eV": 1.87, "mean_phonon_energy_meV": 45, "huang_rhys_factor": 41.9, "classical_barrier_to_nonradiative_capture_eV": 3.85, "emission_peak_if_radiative_eV": 5.37, "emission_width_at_300_K_eV": 0.81}}, "bader_charges": {"method": "Bader's partition of r²SCAN's density in our DFT code, on VASP's structures and spins, in units of e. They are usually much smaller than formal charges.", "by_the_cell's_charge": {"+4": {"guest": 1.49, "atom_that_it_replaces": -0.85, "nearest_neighbours": [{"element": "F", "count": 4, "mean_charge": -0.59, "in_the_perfect_crystal": -0.85}]}, "+2": {"guest": 0.47, "atom_that_it_replaces": -0.85, "nearest_neighbours": [{"element": "F", "count": 2, "mean_charge": -0.64, "in_the_perfect_crystal": -0.85}]}, "+1": {"guest": -0.13, "atom_that_it_replaces": -0.85, "nearest_neighbours": [{"element": "Ca", "count": 4, "mean_charge": 1.66, "in_the_perfect_crystal": 1.69}, {"element": "F", "count": 6, "mean_charge": -0.82, "in_the_perfect_crystal": -0.85}]}, "0": {"guest": -0.68, "atom_that_it_replaces": -0.85, "nearest_neighbours": [{"element": "Ca", "count": 4, "mean_charge": 1.65, "in_the_perfect_crystal": 1.69}, {"element": "F", "count": 6, "mean_charge": -0.85, "in_the_perfect_crystal": -0.85}]}, "−1": {"guest": -0.7, "atom_that_it_replaces": -0.85, "nearest_neighbours": [{"element": "Ca", "count": 4, "mean_charge": 1.54, "in_the_perfect_crystal": 1.69}, {"element": "F", "count": 6, "mean_charge": -0.85, "in_the_perfect_crystal": -0.85}]}}}, "second_code": {"method": "Our DFT code repeated the stable states in r²SCAN as single points on VASP's structures and spins, with its own PAW files and its own energies of the elements. It then searched each for a lower electronic state, with the spin free and the atoms held. The structures, the band edges, any change in a larger supercell and any hydrogen-like estimate are taken from the first calculation, so those aren't checked.", "levels_above_valence_band": {"(+2/+1)": {"VASP_eV": 2.05, "dft_eV": 2.14, "difference_as_percent_of_the_gap": 0.9}, "(+1/0)": {"VASP_eV": 2.21, "dft_eV": 2.2, "difference_as_percent_of_the_gap": -0.1}, "(0/−1)": {"VASP_eV": 9.39, "dft_eV": 9.36, "difference_as_percent_of_the_gap": -0.3}}, "formation_energy_from_the_elements_in_mid_gap": {"VASP_eV": 5.45, "dft_eV": 5.27, "difference_as_percent": -3.2}, "search_by_charge": {"+4": "It found no state more than 0.05 eV lower.", "+2": "It found no state more than 0.05 eV lower.", "+1": "It found no state more than 0.05 eV lower.", "0": "It found no state more than 0.05 eV lower.", "−1": "It found no state more than 0.05 eV lower."}}, "g0w0": {"method": "Our DFT code ran G₀W₀ from r²SCAN, without spin–orbit coupling, on the host's own cell, with a k-mesh of 4×4×4, and on the defect's closed shells, with the supercell's 60 sites and one k-point. A closed shell's quasiparticle gives the level with the atoms held, and our own code corrects that for the cell's size, taking its charge as a point. VASP's energy of the relaxation that follows is added where an electron leaves, and subtracted where one arrives. A level that takes several electrons at once is the mean of its steps. These levels weren't converged in the cell's size or checked against measurements, and a d or f level can depend strongly on the functional from which G₀W₀ starts.", "host's_gap_eV": 11.57, "levels": {"(+2/+1)": {"r²SCAN's_level_as_percent_of_HSE06's_gap": 22, "G₀W₀'s_level_above_its_valence_band_eV": 3.29, "as_percent_of_its_gap": 28, "steps": [{"from_charge": 2, "to_charge": 1, "G₀W₀'s_level_with_the_atoms_held_eV": 6.73, "r²SCAN's_relaxation_energy_eV": 3.43, "change_in_a_larger_supercell_eV": -0.01}]}, "(+1/0)": {"r²SCAN's_level_as_percent_of_HSE06's_gap": 23, "G₀W₀'s_level_above_its_valence_band_eV": 3.08, "as_percent_of_its_gap": 27, "steps": [{"from_charge": 0, "to_charge": 1, "G₀W₀'s_level_with_the_atoms_held_eV": 1.81, "r²SCAN's_relaxation_energy_eV": 1.27, "change_in_a_larger_supercell_eV": -0.01}]}}}}, "HSE06": {"method": {"name": "HSE06 supercell at one k-point, with the atoms relaxed from where r²SCAN left them after a search in PBEsol, and corrected for its size, with r²SCAN's changes of energy in a larger supercell of 117 atoms", "program": "Our DFT code, after the semilocal runs in VASP 6.6.1, with our own scripts for the search, the relaxations and the size correction", "known_error": "As it's run here, against 18 measured levels of s and p elements on a site (13 in Si or Ge), this method was 0.08 eV off on average, or 9% of the gap (36% at worst), and mostly too high, where guessing mid-gap is 32% off. That passed our mark. The tests of the method as it's run here weren't blind: the calculation, and our rules for which values count, were refined after results on those cases had been seen, though nothing was fitted to them."}, "values": {"host_band_gap_eV": 9.44, "stable_charges": null, "transition_levels": [{"charges": "+4/+2", "above_valence_band_eV": null, "below_conduction_band_eV": null}, {"charges": "+2/0", "above_valence_band_eV": 2.29, "below_conduction_band_eV": 7.15}]}}, "DD-RSH-CAM": {"method": {"name": "DD-RSH-CAM supercell at one k-point, with the atoms relaxed from where r²SCAN left them after a search in PBEsol, and corrected for its size, with r²SCAN's changes of energy in a larger supercell of 117 atoms", "program": "Our DFT code, after the semilocal runs in VASP 6.6.1, with our own scripts for the search, the relaxations and the size correction", "known_error": "As it's run here, against 16 measured levels of s and p elements on a site (13 in Si or Ge), this method was 0.10 eV off on average, or 10% of the gap (42% at worst), and mostly too high, where guessing mid-gap is 31% off. That passed our mark. It gave no value for 2 more. The tests of the method as it's run here weren't blind: the calculation, and our rules for which values count, were refined after results on those cases had been seen, though nothing was fitted to them."}, "values": {"host_band_gap_eV": 13.34, "stable_charges": null, "transition_levels": [{"charges": "+4/+2", "above_valence_band_eV": null, "below_conduction_band_eV": null}, {"charges": "+2/0", "above_valence_band_eV": 4.83, "below_conduction_band_eV": 8.51}, {"charges": "0/-1", "above_valence_band_eV": 12.44, "below_conduction_band_eV": 0.91}, {"charges": "-1/-2", "above_valence_band_eV": 12.87, "below_conduction_band_eV": 0.48}]}}}, "agreement": "This defect has no settled list of stable charges in HSE06 or DD-RSH-CAM, so the functionals aren't compared on those, or on whether it has donor or acceptor levels. Of the levels that can be compared, (+2/0) differs most: HSE06 and DD-RSH-CAM put it 24% and 36% of the way up their gaps, and differ by 12% of the gap. Levels that aren't settled in HSE06 and DD-RSH-CAM are left out of this comparison, and may differ more. These results aren't independent: the hybrids start from r²SCAN's structures and spins, or from each other's, and try no other charge, and r²SCAN takes HSE06's band edges.", "formation_energy_from_the_elements_in_mid_gap": {"about": "The guest comes from its element at 0 K, and any atom that it replaces returns to its own, so no compound limits their chemical potentials. The Fermi level is in the middle of HSE06's gap, and each method has its own lowest charge there. The elements have r²SCAN's structures and magnetic orders in each method, but for weak moments and moves worth under 0.05 eV, and any change that r²SCAN found in a larger supercell is added in each. Unless it's noted otherwise, the r²SCAN and rev-vdW-DF2 values are VASP's, shifted by our DFT code's difference from it on single points in r²SCAN. The HSE06 value comes from the same code and supercells as its levels, with no dispersion forces. The rev-vdW-DF2 value comes from single points in VASP on r²SCAN's structures and spins, at each charge within 0.5 eV of the lowest in r²SCAN. HSE06's and rev-vdW-DF2's formation energies haven't been checked against measurements.", "r²SCAN": {"program": "VASP, shifted towards our DFT code", "charge": 0, "energy_eV": 5.27}, "HSE06": {"program": "our DFT code", "charge": 0, "energy_eV": 5.24, "by_charge_with_fermi_level_at_valence_band_top_eV": {"+2": 0.65, "0": 5.24}}, "rev-vdW-DF2": {"program": "VASP, shifted towards our DFT code", "charge": 0, "energy_eV": 5.22}, "agreement": {"on_the_sign": "they agree", "spread_eV": 0.05, "spread_as_percent_of_the_mean_size": 1}}, "explaining_quantities": {"about": "These are for the first supercell, and the charges that came out stable, except those whose energy is only an estimate. Each functional relaxes from the last one's structure, and stops once it's predicted to gain under 8 meV more (16 in r²SCAN, after its first step), so distances may be a few hundredths of an Å off its own minimum, or still the last one's. One k-point can split bonds that should be equal, by as much as 6% for a soft centre in a narrow gap, and so a splitting of that size doesn't show a real distortion. A guest's move off its site may be false too. Orbitals are Kohn–Sham ones at the supercell's one k-point, which misses the band edges, and count from that functional's own valence-band top with no correction for the cell's charge, so they aren't transition levels. The nearest atoms needn't all be bonded.", "host_band_edges_on_r²SCAN's_structure_with_the_mean_potentials_aligned": {"r²SCAN": {"valence_band_top_eV": 0.0, "conduction_band_bottom_eV": 8.04}, "HSE06": {"valence_band_top_eV": -1.04, "conduction_band_bottom_eV": 8.41}}, "host_static_permittivity_in_r²SCAN_principal_values": [7.2, 7.2, 7.2], "r²SCAN": {"moments_and_shares": "within VASP's atomic spheres", "nearest_atoms_of_the_replaced_atom_Å": {"Ca": [2.35, 2.35, 2.35, 2.35], "F": [2.72, 2.72, 2.72, 2.72, 2.72, 2.72]}, "by_charge": {"+4": {"is_settled": false, "nearest_atoms_Å": {"F": [1.92, 1.92, 1.92, 1.92, 2.77, 2.78], "Ca": [2.87, 2.88, 2.88, 2.88]}, "guest_off_its_site_Å": 0.01, "largest_move_of_a_host_atom_Å": 0.81, "the_cell's_moment_μB": 0, "highest_filled_orbital": {"eV": -0.23, "percent_on_the_guest": 2}, "lowest_empty_orbital": {"eV": 2.75, "percent_on_the_guest": 52}}, "+2": {"nearest_atoms_Å": {"F": [1.97, 1.97, 2.78, 2.78, 2.8, 2.81], "Ca": [2.69, 2.69, 2.8, 2.81]}, "guest_off_its_site_Å": 0.19, "largest_move_of_a_host_atom_Å": 0.94, "the_cell's_moment_μB": 0, "highest_filled_orbital": {"eV": 0.35, "percent_on_the_guest": 35}, "lowest_empty_orbital": {"eV": 3.48, "percent_on_the_guest": 55}}, "+1": {"nearest_atoms_Å": {"F": [2.49, 2.5, 2.81, 2.81, 2.81, 2.81], "Ca": [2.68, 2.69, 2.7, 2.71]}, "guest_off_its_site_Å": 0.0, "largest_move_of_a_host_atom_Å": 0.37, "the_cell's_moment_μB": 1, "moment_on_the_guest_μB": 0.5, "highest_filled_orbital": {"eV": 0.69, "percent_on_the_guest": 45}, "lowest_empty_orbital": {"eV": 1.81, "percent_on_the_guest": 58}}, "0": {"nearest_atoms_Å": {"Ca": [2.61, 2.63, 2.63, 2.65], "F": [2.83, 2.84, 2.85, 2.85, 2.85, 2.86]}, "guest_off_its_site_Å": 0.01, "largest_move_of_a_host_atom_Å": 0.29, "the_cell's_moment_μB": 0, "highest_filled_orbital": {"eV": 1.36, "percent_on_the_guest": 61}, "lowest_empty_orbital": {"eV": 8.65, "percent_on_the_guest": 2}}, "-1": {"nearest_atoms_Å": {"Ca": [2.62, 2.67, 2.67, 2.72], "F": [2.79, 2.8, 2.85, 2.89, 2.94, 2.95]}, "guest_off_its_site_Å": 0.27, "largest_move_of_a_host_atom_Å": 0.56, "the_cell's_moment_μB": 1, "moment_on_the_guest_μB": 0.0, "highest_filled_orbital": {"eV": 7.25, "percent_on_the_guest": 0}, "lowest_empty_orbital": {"eV": 8.52, "percent_on_the_guest": 1}}}}, "HSE06": {"moments_and_shares": "Hirshfeld's and Voronoi's, in our DFT code", "nearest_atoms_of_the_replaced_atom_Å": {"Ca": [2.35, 2.35, 2.35, 2.35], "F": [2.72, 2.72, 2.72, 2.72, 2.72, 2.72]}, "by_charge": {"+4": {"is_settled": false, "nearest_atoms_Å": {"F": [1.89, 1.89, 1.89, 1.89, 2.77, 2.78], "Ca": [2.87, 2.88, 2.89, 2.89]}, "guest_off_its_site_Å": 0.01, "largest_move_of_a_host_atom_Å": 0.84, "the_cell's_moment_μB": 0, "highest_filled_orbital": {"eV": -0.12, "percent_on_the_guest": 28}, "lowest_empty_orbital": {"eV": 4.88, "percent_on_the_guest": 46}}, "+2": {"is_settled": false, "nearest_atoms_Å": {"F": [1.94, 1.94, 2.78, 2.8, 2.81, 2.81], "Ca": [2.71, 2.72, 2.83, 2.83]}, "guest_off_its_site_Å": 0.2, "largest_move_of_a_host_atom_Å": 0.98, "the_cell's_moment_μB": 0, "highest_filled_orbital": {"eV": 0.79, "percent_on_the_guest": 47}, "lowest_empty_orbital": {"eV": 5.75, "percent_on_the_guest": 49}}, "0": {"is_settled": false, "nearest_atoms_Å": {"Ca": [2.64, 2.64, 2.64, 2.65], "F": [2.84, 2.84, 2.86, 2.86, 2.86, 2.86]}, "guest_off_its_site_Å": 0.01, "largest_move_of_a_host_atom_Å": 0.29, "the_cell's_moment_μB": 0, "highest_filled_orbital": {"eV": 1.76, "percent_on_the_guest": 66}, "lowest_empty_orbital": {"eV": 10.07, "percent_on_the_guest": 1}}}}, "DD-RSH-CAM": {"moments_and_shares": "Hirshfeld's and Voronoi's, in our DFT code", "nearest_atoms_of_the_replaced_atom_Å": {"Ca": [2.35, 2.35, 2.35, 2.35], "F": [2.72, 2.72, 2.72, 2.72, 2.72, 2.72]}, "by_charge": {"+4": {"is_settled": false, "nearest_atoms_Å": {"F": [1.84, 1.84, 1.84, 1.84, 2.78, 2.79], "Ca": [2.87, 2.88, 2.88, 2.88]}, "guest_off_its_site_Å": 0.01, "largest_move_of_a_host_atom_Å": 0.89, "the_cell's_moment_μB": 0, "highest_filled_orbital": {"eV": 0.39, "percent_on_the_guest": 43}, "lowest_empty_orbital": {"eV": 9.74, "percent_on_the_guest": 46}}, "+2": {"is_settled": false, "nearest_atoms_Å": {"F": [1.89, 1.9, 2.8, 2.8, 2.81, 2.83], "Ca": [2.7, 2.7, 2.83, 2.85]}, "guest_off_its_site_Å": 0.22, "largest_move_of_a_host_atom_Å": 1.04, "the_cell's_moment_μB": 0, "highest_filled_orbital": {"eV": 1.48, "percent_on_the_guest": 59}, "lowest_empty_orbital": {"eV": 10.45, "percent_on_the_guest": 48}}, "0": {"is_settled": false, "nearest_atoms_Å": {"Ca": [2.65, 2.66, 2.66, 2.67], "F": [2.86, 2.86, 2.88, 2.88, 2.88, 2.88]}, "guest_off_its_site_Å": 0.01, "largest_move_of_a_host_atom_Å": 0.31, "the_cell's_moment_μB": 0, "highest_filled_orbital": {"eV": 2.78, "percent_on_the_guest": 74}, "lowest_empty_orbital": {"eV": 13.99, "percent_on_the_guest": 1}}, "-1": {"is_settled": false, "nearest_atoms_Å": {"Ca": [2.67, 2.67, 2.68, 2.76], "F": [2.84, 2.85, 2.91, 2.92, 2.95, 2.98]}, "guest_off_its_site_Å": 0.27, "largest_move_of_a_host_atom_Å": 0.58, "the_cell's_moment_μB": 1, "moment_on_the_guest_μB": 0.0, "highest_filled_orbital": {"eV": 9.83, "percent_on_the_guest": 0}, "lowest_empty_orbital": {"eV": 13.88, "percent_on_the_guest": 1}}, "-2": {"is_settled": false, "nearest_atoms_Å": {"Ca": [2.67, 2.68, 2.69, 2.82], "F": [2.85, 2.88, 2.94, 2.95, 2.98, 3.01]}, "guest_off_its_site_Å": 0.36, "largest_move_of_a_host_atom_Å": 0.68, "the_cell's_moment_μB": 0, "highest_filled_orbital": {"eV": 10.34, "percent_on_the_guest": 0}, "lowest_empty_orbital": {"eV": 14.02, "percent_on_the_guest": 2}}}}}, "structure": {"host": {"relaxed_in": "r²SCAN", "relaxed_by": "our DFT code", "cell": {"a": 5.438}, "sites": [["Ca", "4a", 0, 0, 0], ["F", "8c", 0.25, 0.25, 0.25]], "starting_structure": "a measured one from the Crystallography Open Database"}, "defect_in_r²SCAN": {"supercell_vectors_Å": [[-2.719, 5.438, 8.157], [8.157, 5.438, 2.719], [-8.157, 5.438, -2.719]], "the_16_nearest_atoms_from_the_guest_by_charge_Å": {"+4, not settled": [["F", 0.04, -0.01, -1.92], ["F", -1.92, 0.0, -0.04], ["F", 1.92, 0.0, 0.03], ["F", -0.03, -0.02, 1.92], ["F", 0.01, 2.77, -0.01], ["F", 0.01, -2.78, -0.01], ["Ca", -1.55, 1.86, 1.53], ["Ca", 1.57, 1.85, -1.54], ["Ca", -1.53, -1.86, -1.57], ["Ca", 1.55, -1.86, 1.56], ["F", -2.66, 0.13, 2.57], ["F", -2.56, -0.14, -2.68], ["F", 2.58, -0.14, 2.67], ["F", 2.68, 0.13, -2.57], ["F", 0.01, 2.72, 2.78], ["F", -2.77, -2.73, 0.0]], "+2": [["F", -1.97, 0.02, -0.04], ["F", 1.97, 0.0, 0.04], ["Ca", 1.26, 1.7, -1.65], ["Ca", 1.26, -1.69, 1.67], ["F", -0.21, 0.01, 2.78], ["F", -0.19, 0.02, -2.78], ["Ca", -1.59, 1.65, 1.61], ["F", -0.2, -2.8, 0.01], ["F", -0.19, 2.8, -0.01], ["Ca", -1.59, -1.66, -1.62], ["F", 2.56, 0.07, -2.61], ["F", 2.52, -0.1, 2.71], ["F", 2.54, 2.7, -0.05], ["F", 2.56, -2.69, 0.08], ["F", -2.95, 0.06, 2.57], ["F", -2.9, -0.1, -2.65]], "+1": [["F", -2.49, -0.02, -0.01], ["F", 2.5, -0.02, 0.01], ["Ca", -1.47, 1.6, 1.57], ["Ca", 1.48, 1.61, -1.58], ["Ca", -1.5, -1.61, -1.57], ["Ca", 1.5, -1.62, 1.57], ["F", 0.01, 0.04, -2.8], ["F", -0.01, 0.04, 2.81], ["F", 0.0, 2.81, 0.0], ["F", 0.0, -2.81, 0.0], ["F", 2.75, 0.05, -2.69], ["F", -2.76, 0.05, 2.69], ["F", -2.71, -0.08, -2.74], ["F", 2.7, -0.07, 2.74], ["F", 2.72, 2.73, -0.05], ["F", -2.72, 2.73, 0.05]], "0": [["Ca", -1.52, -1.52, -1.49], ["Ca", 1.49, 1.55, -1.51], ["Ca", 1.53, -1.53, 1.5], ["Ca", -1.5, 1.56, 1.54], ["F", 0.0, -2.83, 0.01], ["F", 0.01, 0.06, -2.84], ["F", 2.85, -0.03, 0.02], ["F", -2.85, -0.03, 0.0], ["F", 0.0, 2.85, 0.01], ["F", -0.02, 0.07, 2.86], ["F", -0.03, -2.72, -2.71], ["F", 0.03, -2.72, 2.73], ["F", -2.71, -0.03, -2.74], ["F", 2.76, 0.05, -2.7], ["F", 2.71, -0.03, 2.77], ["F", -2.73, 2.75, 0.04]], "-1": [["Ca", -1.84, -1.35, -1.29], ["Ca", 1.57, -1.36, 1.68], ["Ca", 1.49, 1.73, -1.39], ["Ca", -1.39, 1.67, 1.64], ["F", 0.15, -2.77, 0.36], ["F", -2.77, 0.28, 0.31], ["F", 0.2, 0.44, -2.81], ["F", 2.88, 0.11, 0.25], ["F", 0.03, 2.94, 0.18], ["F", 0.04, 0.22, 2.94], ["F", -0.09, -2.46, -2.49], ["F", -2.59, 0.25, -2.68], ["F", 2.83, 0.21, -2.49], ["F", -2.67, -2.7, 0.28], ["F", 2.83, -2.58, 0.19], ["F", 0.07, -2.55, 2.97]]}}}, "notes": {"on all the methods": ["Charges from +4 to −2 were calculated, in a supercell of 60 atoms whose images lie 10.2 Å apart. There, at one mean-value k-point, away from Γ, VASP relaxed 118 defect structures with PBEsol, and then, with r²SCAN, the best at each charge that the defect held. A relaxation stops, often at its first step in the second functional, once it is predicted to gain under 4 meV more in the first or 8 meV in the second (16 after its first step), and that gain is counted. One that runs out of steps may have up to 50 meV left. The size correction (after Kumagai and Oba) uses a static permittivity of 7.2. Of the structures in PBEsol, 76 began from random distortions, at charges of +4, +3, +2, +1, 0, −1 and −2, and four of these came to no usable end. Where PBEsol left other forms near the best there, the lowest few were relaxed in r²SCAN too. Last, 18 in PBEsol began from the best structure of a nearby charge. That stage found no clearly lower state that is counted. Since the first supercell's size can decide between close structures, four more of them, at charges of +3, +2 and +1, were relaxed in r²SCAN in a larger one too. No clearly lower state came of that.", "No charge more positive than +4 was calculated, though it may reach one, so a level may be missing, and the formation energy too high.", "An electron that might trap itself beside it wasn't sought.", "Only the nearest neighbours are listed, so longer bonds may be left out.", "Every value leaves out spin–orbit coupling, which in r²SCAN hardly changes the host's gap.", "The host was relaxed with its symmetry kept. On a coarser k-mesh that both codes took, VASP's gap with the supercell's PAW files differs from our DFT code's in HSE06 by −0.006 eV (−0.1%), and in DD-RSH-CAM by −0.030 eV (−0.2%).", "DD-RSH-CAM's share of exact exchange comes from the electronic permittivity in r²SCAN, and wasn't made self-consistent. Fitted to the screening in the random-phase approximation on r²SCAN's bands, its inverse range is 1.51 Å⁻¹.", "The search can still miss a lower structure. In 91 settled defects of a random sample, twelve further random starting structures at each charge that they held lowered the least energy at some Fermi level by over 0.1 eV in 11, in r²SCAN's first supercell. The median of those falls was 0.4 eV (17% of the gap), and the largest 1.9 eV. Counting unstable charges too, 27 of 424 states fell by over 0.1 eV. This record's values include no such further random structures.", "To scale any error here, 0.1 eV is 1.1% of this crystal's gap in HSE06. The tests and other runs of ours that the methods' notes cite mostly used earlier builds of the programs."], "on r²SCAN": ["Aligned by the mean electrostatic potential, HSE06's valence-band top lies 1.04 eV below r²SCAN's, and its conduction-band bottom 0.37 eV above r²SCAN's, whose gap is 8.04 eV with the supercell's settings. Unless it is said below, a deep level stays put while those edges move, so its depth changes by that edge's shift.", "With r²SCAN, VASP also relaxed the states that are stable or nearly so in a larger supercell, of 117 atoms whose images lie 12.8 Å apart, and corrected them likewise. That changed their energies by +0.03 eV at +4, +0.10 eV at +3, −0.05 eV at +2, −0.06 eV at +1, −0.06 eV at 0 and −0.02 eV at −1. The results include those changes, while the structures and the relaxation that follows a capture are the first cell's. Any other charge takes the change of the nearest one that was repeated. Counting from the valence-band top, the first cell alone gave (+4/+3) at 0.33 eV; (+3/+2) at 0.51 eV; (+2/+1) at 2.06 eV; (+1/0) at 2.21 eV; (0/−1) at 9.35 eV. Not all of that is settled.", "At a charge of 0, it has 4 Ca at 2.61 to 2.65 Å and 6 F at 2.83 to 2.86 Å, where F had 4 Ca at 2.35 Å and 6 F at 2.72 Å. At a charge of −1, with one unpaired electron, it has 4 Ca at 2.62 to 2.72 Å and 6 F at 2.79 to 2.95 Å, where F had 4 Ca at 2.35 Å and 6 F at 2.72 Å, and lies 0.3 Å off the site. At a charge of +1, with one unpaired electron and 58% of the atoms' spin on one Br, it has 6 F at 2.49 to 2.81 Å and 4 Ca at 2.68 to 2.71 Å, where F had 4 Ca at 2.35 Å and 6 F at 2.72 Å. At a charge of +2, it has 6 F at 1.97 to 2.81 Å, where F had 4 Ca at 2.35 Å and 6 F at 2.72 Å (of which 4 Ca are now 2.69 to 2.81 Å away), and one F atom has moved 0.9 Å towards the defect's site. At a charge of +4, it has 6 F at 1.92 to 2.78 Å, where F had 4 Ca at 2.35 Å and 6 F at 2.72 Å (of which 4 Ca are now 2.88 Å away), and 4 F atoms have moved 0.8 Å towards the defect's site.", "At a charge of +1 the defect can capture an electron from the conduction-band bottom, which frees 7.24 eV. The atoms then move, by 3.0 amu^½ Å in mass-weighted distance, and give 1.87 eV to phonons, so the emission peaks at 5.37 eV. Of that relaxation, 0.66 eV is the correction for the cell's size, mostly for the ions' polarisation beyond it. The motion and its forces are only those within the cell. By the forces that set off that motion, the phonons' mean energy is 45 meV, and so the Huang–Rhys factor is 42. That makes the band 0.68 eV wide at half its height in the cold, and 0.81 eV at 300 K. The two states' parabolas cross 3.9 eV up, which is the classical barrier to capture without light. Any error in HSE06's gap passes into these energies. Stiff modes rule the phonons' mean energy, so the Huang–Rhys factor is a lower bound. In our tests of an earlier version of this method in GaN, emission peaks were 0.15 to 0.9 eV too low, or 4 to 26% of its gap.", "At a charge of +4, but for the move of the valence-band top to HSE06's, holes are bound hardly more deeply than in the perfect crystal, if at all, and may lie on the host. So that charge isn't counted. Whether a charge more positive than +2 is stable isn't known, since that turns on an energy that this method can't give.", "These numbers aren't settled, and are only for information. With the Fermi level at the valence-band top, the formation energy came out at −2.58 eV at a charge of +4 and −2.17 eV at +3. Counted from the valence-band top, the runs put the level (+4/+2) at 0.38 eV.", "Br₂ and F₂ are taken as no richer than at 1000 K and 1 bar, and all else is at 0 K. With the Fermi level less than 0.91 eV above the valence-band top its energy is below zero, so it would form until it had pushed the Fermi level back.", "At a charge of −2, where it isn't stable, the last carriers may be the band's own, which only so small a cell holds near the defect. The size correction reaches 1.5 eV in the first supercell, so the energy at a charge of +2 is less sure. The level (0/−1) lies inside r²SCAN's own conduction band, and would leave the gap if it moved with that edge to HSE06's. The level (0/−1) lies so near the conduction-band bottom that the charge −1 may not be stable. The charge +1 is stable by only 0.08 eV, which is within this method's error, so it may not be stable at all. HSE06 often makes so wide a gap too narrow, by a few tenths of an eV or, in the widest, by over 2 eV, so levels may lie further from one edge or both than is given, and one just inside the true gap may be missed. The edges' error also passes into the formation energies of charged states, and of those with a shallow or localised carrier.", "The chemical potentials rest on energies at 0 K in r²SCAN, by our DFT code, of the elements, the host and any competing phases, each relaxed within its symmetry and searched for lower magnetic states in small cells. Those phases were picked from lists of known and predicted crystals by earlier calculations and learned potentials' estimates, so one may have been missed. Unmeasured cells that seem to be only the host with a little of the guest weren't counted.", "The formation energy depends only on the difference between the two chemical potentials, and other pairs may give the same.", "The potentials depend on a compound of which our lists have no measured structure. If it isn't really so stable, the defect would usually cost less.", "Between the charges 0 and −1 this Br's Bader charge changes by only 0.02 e, so the carriers that make that difference probably lie mostly on the host's atoms."], "on HSE06": ["Our DFT code then relaxed the perfect cell and seven of the defect's structures in HSE06, on the same lattice. The perfect cell's atoms hardly moved. The valence-band top is the perfect cell's highest level, moved by HSE06's step from its k-point to the true top, and the gap of 9.4 eV is HSE06's by our DFT code.", "The study in r²SCAN has these doubts. At a charge of +4, but for the move of the valence-band top to HSE06's, holes are bound hardly more deeply than in the perfect crystal, if at all, and may lie on the host. So that charge isn't counted. Whether a charge more positive than +2 is stable isn't known, since that turns on an energy that this method can't give. The hybrid started only from its structures, so a level beside a charge of +4 isn't settled here either.", "At each structure's end our DFT code searched for a lower electronic state, with the net spin free. The atoms were held in that search, so it can miss a state that is lower only once they have moved. For the states that count it found none more than 0.03 eV lower.", "With r²SCAN, VASP also relaxed the states that are stable or nearly so in a larger supercell, of 117 atoms whose images lie 12.8 Å apart, and corrected them likewise. That changed their energies by +0.03 eV at +4, +0.10 eV at +3, −0.05 eV at +2, −0.06 eV at +1, −0.06 eV at 0 and −0.02 eV at −1. HSE06 wasn't run in that cell, and its energies at those charges are given the same changes. Any other charge takes the change of the nearest one that was repeated.", "As the Fermi level rises through the gap, the defect's charge seems to go from +4 to +2, then 0. (+4/+2) isn't settled, and came out 0.46 eV above the valence-band top and 8.99 eV below the conduction-band bottom. It takes more than one electron at once (negative U), and there the charge +3 lies 0.27 eV higher. (+2/0) lies 2.29 eV above the valence-band top and 7.15 eV below the conduction-band bottom. It takes more than one electron at once (negative U), and there the charge +1 lies 0.15 eV higher. No negative state was found to be stable in the gap (though the crossing (0/−1) lies only 0.06 eV inside the conduction band).", "Counting from the valence-band top, the study from r²SCAN's energies, in the same gap, has (+4/+2) at 0.38 eV; (+2/+1) at 2.05 eV; (+1/0) at 2.21 eV; (0/−1) at 9.39 eV. Not all of that study's levels are settled.", "At a charge of 0, it has 4 Ca at 2.64 Å and 6 F at 2.86 Å, where F had 4 Ca at 2.35 Å and 6 F at 2.72 Å. At a charge of +2, it has 6 F at 1.94 to 2.81 Å, where F had 4 Ca at 2.35 Å and 6 F at 2.72 Å (of which 4 Ca are now 2.71 to 2.83 Å away), and one F atom has moved 1.0 Å towards the defect's site. At a charge of +4, it has 6 F at 1.89 to 2.78 Å, where F had 4 Ca at 2.35 Å and 6 F at 2.72 Å (of which 4 Ca are now 2.88 Å away), and 4 F atoms have moved 0.8 Å towards the defect's site.", "At a charge of −2 it can rearrange, but the best such structure that was found misses being stable by 0.45 eV where it comes nearest: it has 4 Ca at 2.66 to 2.78 Å and 6 F at 2.82 to 2.99 Å, where F had 4 Ca at 2.35 Å and 6 F at 2.72 Å, and lies 0.4 Å off the site.", "The defect's own relaxation in HSE06 gained 0.06 eV at +4, 0.05 eV at +3, 0.05 eV at +2, 0.03 eV at +1, 0.02 eV at 0, 0.03 eV at −1 and 0.03 eV at −2.", "The following capture's numbers are only for information, and aren't settled, since one of its two states isn't counted as stable. At a charge of +2 the defect can capture an electron from the conduction-band bottom, which frees 7.01 eV. The atoms then move, by 4.6 amu^½ Å in mass-weighted distance, and give 3.69 eV to phonons, so the emission peaks at 3.32 eV. Of that relaxation, 0.61 eV is the correction for the cell's size, mostly for the ions' polarisation beyond it. The motion and its forces are only those within the cell. By the forces that set off that motion, the phonons' mean energy is 58 meV, and so the Huang–Rhys factor is 64. That makes the band 1.09 eV wide at half its height in the cold, and 1.21 eV at 300 K. The two states' parabolas cross 0.75 eV up, which is the classical barrier to capture without light. Any error in HSE06's gap passes into these energies. This capture is at the level (+2/+1), 2.44 eV above the valence-band top and 7.01 eV below the conduction-band bottom. That isn't among the levels above, since the state at a charge of +1 misses being stable by 0.15 eV where it comes nearest. In that state, with one unpaired electron and 60% of the atoms' spin on one Br, it has 6 F at 2.47 to 2.82 Å and 4 Ca at 2.71 Å, where F had 4 Ca at 2.35 Å and 6 F at 2.72 Å.", "HSE06 often makes so wide a gap too narrow, by a few tenths of an eV or, in the widest, by over 2 eV, so levels may lie further from one edge or both than is given, and one just inside the true gap may be missed."], "on DD-RSH-CAM": ["Our DFT code then relaxed the perfect cell and seven of the defect's structures in DD-RSH-CAM, on the same lattice. The perfect cell's atoms hardly moved. The valence-band top is the perfect cell's highest level, moved by DD-RSH-CAM's step from its k-point to the true top, and the gap of 13.3 eV is DD-RSH-CAM's by our DFT code. DD-RSH-CAM's share of exact exchange falls from 100% at short range to 46% at long range, which is the inverse of the crystal's electronic permittivity, and is half way between at 0.3 Å.", "The study in r²SCAN has these doubts. At a charge of +4, but for the move of the valence-band top to HSE06's, holes are bound hardly more deeply than in the perfect crystal, if at all, and may lie on the host. So that charge isn't counted. Whether a charge more positive than +2 is stable isn't known, since that turns on an energy that this method can't give. The hybrid started only from its structures, so a level beside a charge of +4 isn't settled here either.", "At each structure's end our DFT code searched for a lower electronic state, with the net spin free. The atoms were held in that search, so it can miss a state that is lower only once they have moved. For the states that count it found none more than 0.03 eV lower.", "With r²SCAN, VASP also relaxed the states that are stable or nearly so in a larger supercell, of 117 atoms whose images lie 12.8 Å apart, and corrected them likewise. That changed their energies by +0.03 eV at +4, +0.10 eV at +3, −0.05 eV at +2, −0.06 eV at +1, −0.06 eV at 0 and −0.02 eV at −1. DD-RSH-CAM wasn't run in that cell, and its energies at those charges are given the same changes. Any other charge takes the change of the nearest one that was repeated.", "As the Fermi level rises through the gap, the defect's charge seems to go from +4 to +2, then 0, then −1, then −2. (+4/+2) isn't settled, and came out 2.99 eV above the valence-band top and 10.35 eV below the conduction-band bottom. It takes more than one electron at once (negative U), and there the charge +3 lies 0.49 eV higher. (+2/0) lies 4.83 eV above the valence-band top and 8.51 eV below the conduction-band bottom. It takes more than one electron at once (negative U), and there the charge +1 lies 0.22 eV higher. (0/−1) lies 12.44 eV above the valence-band top and 0.91 eV below the conduction-band bottom. (−1/−2) lies 12.87 eV above the valence-band top and 0.48 eV below the conduction-band bottom.", "Counting from the valence-band top, the study from r²SCAN's energies, in HSE06's gap of 9.4 eV, has (+4/+2) at 0.38 eV; (+2/+1) at 2.05 eV; (+1/0) at 2.21 eV; (0/−1) at 9.39 eV. That puts (+4/+2) 9.06 eV, (+2/+1) 7.40 eV, (+1/0) 7.24 eV and (0/−1) 0.06 eV below HSE06's conduction-band bottom. Not all of that study's levels are settled.", "At a charge of 0, it has 4 Ca at 2.66 Å and 6 F at 2.86 to 2.88 Å, where F had 4 Ca at 2.35 Å and 6 F at 2.72 Å. At a charge of −1, with one unpaired electron and 63% of the atoms' spin on five Ca, it has 4 Ca at 2.67 to 2.76 Å and 6 F at 2.84 to 2.98 Å, where F had 4 Ca at 2.35 Å and 6 F at 2.72 Å, and lies 0.3 Å off the site. At a charge of +2, it has 6 F at 1.89 to 2.83 Å, where F had 4 Ca at 2.35 Å and 6 F at 2.72 Å (of which 4 Ca are now 2.70 to 2.85 Å away), and one F atom has moved 1.0 Å towards the defect's site. At a charge of −2, it has 4 Ca at 2.67 to 2.82 Å and 6 F at 2.85 to 3.01 Å, where F had 4 Ca at 2.35 Å and 6 F at 2.72 Å, and lies 0.4 Å off the site. At a charge of +4, it has 6 F at 1.84 to 2.79 Å, where F had 4 Ca at 2.35 Å and 6 F at 2.72 Å (of which 4 Ca are now 2.88 Å away), and 4 F atoms have moved 0.9 Å towards the defect's site.", "The defect's own relaxation in DD-RSH-CAM gained 0.31 eV at +4, 0.21 eV at +3, 0.15 eV at +2, 0.06 eV at +1, 0.05 eV at 0, 0.07 eV at −1 and 0.09 eV at −2.", "The following capture's numbers are only for information, and aren't settled, since one of its two states isn't counted as stable. At a charge of +2 the defect can capture an electron from the conduction-band bottom, which frees 8.29 eV. The atoms then move, by 5.0 amu^½ Å in mass-weighted distance, and give 4.28 eV to phonons, so the emission peaks at 4.01 eV. Of that relaxation, 0.66 eV is the correction for the cell's size, mostly for the ions' polarisation beyond it. The motion and its forces are only those within the cell. By the forces that set off that motion, the phonons' mean energy is 62 meV, and so the Huang–Rhys factor is 69. That makes the band 1.21 eV wide at half its height in the cold, and 1.33 eV at 300 K. The two states' parabolas cross 0.94 eV up, which is the classical barrier to capture without light. Any error in DD-RSH-CAM's gap passes into these energies. This capture is at the level (+2/+1), 5.06 eV above the valence-band top and 8.29 eV below the conduction-band bottom. That isn't among the levels above, since the state at a charge of +1 misses being stable by 0.22 eV where it comes nearest. In that state, with one unpaired electron and 68% of the atoms' spin on one Br, it has 6 F at 2.46 to 2.83 Å and 4 Ca at 2.73 Å, where F had 4 Ca at 2.35 Å and 6 F at 2.72 Å.", "In our tests on seven alkali halides, DD-RSH-CAM's gap was within 0.45 eV of the measured one in five, and 0.8 and 1.3 eV too wide in the two fluorides. So this gap may be too wide, and levels may lie nearer one edge or both than is given."]}, "run_times": ["HSE06 single point, with a search for lower states, in our DFT code, 2 runs (60 atoms): 194 to 549 s each on 8 vCPUs (AMD EPYC, Intel Xeon).", "HSE06 relaxation, with a search for lower states, in our DFT code, 8 runs (60 atoms): 82 to 1,484 s each on 8 vCPUs (AMD EPYC, Intel Xeon).", "HSE06 band edges of the host in our DFT code (3 atoms): 7 s on 16 vCPUs (AMD EPYC).", "DD-RSH-CAM single point, with a search for lower states, in our DFT code, 2 runs (60 atoms): 270 to 325 s each on 8 vCPUs (AMD EPYC).", "DD-RSH-CAM relaxation, with a search for lower states, in our DFT code, 8 runs (60 atoms): 139 to 3,394 s each on 8 vCPUs (AMD EPYC, Intel Xeon).", "DD-RSH-CAM band edges of the host in our DFT code (3 atoms): 8 s on 16 vCPUs (AMD EPYC).", "HSE06 single point of a reference in our DFT code, 2 runs (2 to 4 atoms): 5 to 15 s each on 8 vCPUs (AMD EPYC).", "r²SCAN single point, with a search for lower states, in our DFT code, 6 runs (60 atoms): 30 to 212 s each on 8 vCPUs (AMD EPYC, Intel Xeon).", "r²SCAN single point of a reference in our DFT code, 2 runs (2 to 4 atoms): 4 to 5 s each on 8 vCPUs (AMD EPYC, Intel Xeon).", "G₀W₀ of the host in our DFT code (3 atoms): 6 s on 16 vCPUs (AMD EPYC).", "G₀W₀ of a doped supercell in our DFT code, 3 runs (60 atoms): 52 to 486 s each on 16 vCPUs (Intel Xeon)."]}